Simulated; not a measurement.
{"formula": "C10H6Br4Cl2CoN2", "space_group": "P-4b2", "property": "band gap", "method": {"name": "HSE06, without phonons or spin–orbit coupling", "program": "dft", "known_error": "In our tests on 44 magnetic insulators of 3d metals, HSE06 missed the measured gap, mostly an edge of absorption, by 0.7 eV on average, and was usually too wide."}, "notes": ["Whether the gap is direct is judged in the zone of the magnetic cell, which is twice as large as the crystal's primitive cell and folds its bands.", "Excitations within a partly filled d shell can absorb light far below this gap.", "The remaining notes are on the crystal's structure and ground state.", "r²SCAN+rVV10 can choose the wrong magnetic order, or give one to a crystal that really has none."], "caution": "The crystal's structure or ground state is in some doubt; see the notes after the results.", "structure": {"cell": {"a": 13.712, "c": 3.686}, "sites": [["Co", "2c", 0, 0.5, 0], ["C", "4g", 0.2445, 0.7445, 0], ["C", "8i", 0.0908, 0.298, 0.1132], ["C", "8i", 0.1616, 0.2258, 0.1199], ["N", "4g", 0.3886, 0.8886, 0], ["H", "4g", 0.1887, 0.6887, 0], ["H", "8i", 0.0171, 0.2843, 0.2037], ["Br", "8i", 0.1003, 0.8696, 0.7038], ["Cl", "4h", 0.0845, 0.5845, 0.5]], "relaxed_in": "r²SCAN+rVV10", "starting_structure": "a measured one from the Crystallography Open Database"}, "values": {"band_gap_eV": 4.03, "gap_type": "direct", "least_direct_gap_eV": 4.03}, "ground_state": {"method": "r²SCAN+rVV10", "program": "dft", "energy_above_hull_meV_per_atom": 264, "band_gap_eV": 1.75, "magnetic_order": "antiferromagnetic"}, "notes_on_the_results": {"notes": ["The remaining notes are on the crystal's structure and ground state.", "In its magnetic order, a distortion strains the crystal by up to 0.3% and shifts atoms by up to 0.03 Å, which is averaged out in the structure that is given."]}, "run_times": {"this_property": ["HSE06 single point with band energies (100 atoms, 6 k-points, bands at 1 k-point, spin-polarised): 4.2 min on 32 vCPUs (AMD EPYC)."]}}